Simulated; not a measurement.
{"formula": "C2H12Cl4N6Zn", "space_group": "P-1", "property": "refractive index and optical absorption", "method": {"name": "r²SCAN+rVV10 by independent particles, moved to HSE06's gap, without excitons, local fields, phonons or spin–orbit coupling", "program": "dft", "known_error": "In our tests on three crystals of molecules or rare-gas atoms the refractive index was 6 to 9% too high, partly because their relaxed cells are denser than the measured ones."}, "notes": ["The onsets rest on HSE06's gap, which is too narrow in such crystals, and leave out excitons, which lower a real edge and so take back much of that error, or reverse it. In our two tests, that gap lay 0.3 and 0.4 eV above the measured edge of absorption.", "The remaining notes are on the crystal's structure and ground state.", "In a crystal of molecules, the gap in r²SCAN+rVV10 was typically 35 to 45% narrower than by G₀W₀ in our tests."], "caution": "The crystal's structure or ground state is in some doubt; see the notes after the results.", "structure": {"cell": {"a": 6.917, "b": 7.046, "c": 12.306, "alpha": 84.43, "beta": 87.21, "gamma": 76.94}, "sites": [["Zn", "2i", 0.07, 0.3282, 0.2761], ["C", "2i", 0.2667, 0.8134, 0.0182], ["C", "2i", 0.4127, 0.7379, 0.3803], ["N", "2i", 0.2438, 0.7692, 0.4388], ["N", "2i", 0.227, 0.6637, 0.9725], ["N", "2i", 0.2404, 0.9887, 0.9632], ["N", "2i", 0.336, 0.7871, 0.1191], ["N", "2i", 0.4964, 0.5593, 0.3525], ["N", "2i", 0.4962, 0.8869, 0.346], ["H", "2i", 0.1655, 0.6641, 0.4535], ["H", "2i", 0.1762, 0.9071, 0.4539], ["H", "2i", 0.2015, 0.6777, 0.8916], ["H", "2i", 0.2509, 0.5298, 0.0142], ["H", "2i", 0.1901, 1.0086, 0.8862], ["H", "2i", 0.2598, 0.1045, 1.0004], ["H", "2i", 0.337, 0.6593, 0.1641], ["H", "2i", 0.3464, 0.9047, 0.1577], ["H", "2i", 0.3608, 0.1417, 0.6817], ["H", "2i", 0.3691, 0.4643, 0.6867], ["H", "2i", 0.4375, 0.4444, 0.3813], ["H", "2i", 0.4395, 1.0197, 0.3732], ["Cl", "2i", 0.0991, 0.3671, 0.7765], ["Cl", "2i", 0.1441, 0.8701, 0.7177], ["Cl", "2i", 0.1973, 0.2819, 0.4467], ["Cl", "2i", 0.3254, 0.2682, 0.1524]], "relaxed_in": "r²SCAN+rVV10", "starting_structure": "a measured one from the Crystallography Open Database"}, "values": {"refractive_index_at_long_wavelengths": 1.64, "electronic_permittivity": 2.7, "refractive_index_at_589_nm": 1.66, "refractive_index_at_589_nm_by_polarisation": {"at 25° from a": 1.63, "at 22° from c": 1.66, "at 11° from b": 1.71}, "birefringence_at_long_wavelengths": 0.079, "birefringence_at_589_nm": 0.083, "abbe_number": 46, "onset_of_direct_absorption_at_1_per_μm_eV": 6.44, "onset_above_band_gap_eV": 0.09, "onset_of_direct_absorption_at_10_per_μm_eV": 6.96, "direct_absorption_at_589_nm_per_μm": 0, "efficiency_of_an_ideal_solar_cell_0.5_μm_thick_by_direct_absorption_percent": 0.0}, "ground_state": {"method": "r²SCAN+rVV10", "program": "dft", "energy_above_hull_meV_per_atom": 23, "magnetic_order": "none"}, "notes_on_the_results": {"notes": ["Every transition is moved up by 0.94 eV, which makes the least direct gap 6.34 eV, as in HSE06. That is also its band gap.", "The transition across r²SCAN+rVV10's least direct gap, at Γ, is allowed: its Kane energy 2|p|²/m is 1.22 eV, as a mean over polarisations.", "Some polarisation reaches 1 per μm at 6.36 eV, and at 6.70 eV all of them do, a spread of 0.35 eV. The first polarisation lies at 16° from b and the last at 46° from c, 83° apart.", "Up to 13 eV, the mean ε₂, smoothed by 0.1 eV, has peaks of 4.2 at 7.5 eV and 3.3 at 10.6 eV.", "The remaining notes are on the crystal's structure and ground state.", "The crystal's relaxation moved far from the starting structure.", "Its volume ends 8% smaller than in the measured structure from which it began. The calculation leaves out thermal and zero-point expansion."]}, "run_times": {"this_property": ["HSE06 single point with band energies (50 atoms, 12 k-points, bands at 7 k-points): 35 s on 16 vCPUs (AMD EPYC).", "r²SCAN+rVV10 single point with independent-particle optics (50 atoms, 32 k-points, 223 bands, k·p interpolation between the k-points): 47 s on 16 vCPUs (AMD EPYC).", "r²SCAN+rVV10 single point with independent-particle optics (50 atoms, 32 k-points, 1 k-point for the optics, 87 empty bands): 29 s on 16 vCPUs (AMD EPYC).", "Together these used 30 vCPU-minutes."]}}